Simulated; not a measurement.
{"material": "amorphous Si₈₁Y₁₃La₆ oxide", "nominal_atomic_percent": {"La": 2.07, "O": 65.58, "Si": 27.88, "Y": 4.48}, "how_its_cells_were_made": "The learned potential PET-MAD-S 1.6 cooled 6 melts of about 99 atoms (starting temperature 3800 to 4300 K) at 84 to 96 K/ps, with its pressure corrected to DFT's, to 45% of their starting temperature, and then to 300 K in a few ps. VASP, in r²SCAN+rVV10 without spin, then relaxed each glass's atoms and volume at 0 K. Springs kept the hot anions from pairing. So fast a quench leaves more disorder than a real glass has, and the composition may really crystallise or unmix.", "cell": "Number 6 of 6. One cell's values scatter about the glass's.", "atoms_in_the_cell": {"La": 2, "O": 65, "Si": 28, "Y": 4}, "structure": {"method": "A learned potential's quench, last relaxed in r²SCAN+rVV10 by our DFT code.", "cubic_cell_side_angstrom": 11.52, "positions_angstrom": {"La": [[3.45, 3.02, 7.02], [7.6, 3.76, 10.01]], "O": [[10.99, 10.67, 4.64], [8.93, 5.82, 10.56], [4.98, 9.06, 7.43], [4.27, 6.17, 2.91], [7.9, 3.8, 1.15], [6.49, 10.42, 2.34], [2.13, 7.93, 1.23], [0.93, 1.39, 6.35], [10.03, 1.62, 3.88], [7.24, 1.51, 2.61], [9.05, 1.41, 0.78], [2.91, 4.97, 5.99], [9.08, 6.3, 2.87], [8.85, 10.98, 3.21], [4.47, 7.48, 11.5], [4.52, 0.62, 10.62], [10.22, 8.8, 6.86], [5.23, 8.4, 3.92], [11.48, 6.27, 1.15], [4.92, 3.33, 8.75], [8.0, 5.67, 8.24], [0.65, 3.7, 7.58], [0.34, 5.78, 5.85], [5.62, 1.8, 6.4], [2.13, 7.59, 5.29], [2.01, 1.6, 2.74], [1.75, 0.42, 0.38], [10.4, 1.58, 7.93], [3.71, 6.94, 9.06], [2.82, 4.57, 9.59], [8.06, 2.15, 5.62], [8.76, 3.98, 3.91], [1.45, 6.21, 8.04], [2.47, 5.36, 1.12], [8.5, 5.93, 5.62], [10.69, 0.81, 10.4], [6.3, 6.92, 6.8], [1.49, 6.64, 10.58], [10.44, 3.21, 5.84], [0.61, 11.26, 8.49], [10.48, 5.63, 8.28], [6.56, 0.12, 4.6], [4.2, 9.46, 1.62], [1.84, 5.52, 3.66], [4.19, 11.13, 5.51], [9.56, 10.61, 8.69], [6.56, 1.91, 0.1], [4.47, 1.41, 1.7], [6.3, 7.72, 1.94], [9.39, 7.94, 9.15], [6.2, 7.71, 9.37], [0.03, 2.29, 0.97], [7.61, 2.47, 8.21], [6.63, 4.24, 6.5], [11.38, 0.07, 2.27], [4.28, 1.8, 4.27], [5.35, 5.35, 10.31], [2.96, 9.42, 10.69], [6.67, 5.84, 3.88], [7.65, 9.09, 7.63], [3.6, 3.69, 2.76], [9.86, 3.37, 10.78], [4.3, 3.18, 11.34], [1.78, 10.22, 6.41], [2.86, 0.78, 7.92]], "Si": [[1.9, 5.96, 5.22], [7.34, 11.52, 3.19], [4.97, 6.95, 10.08], [7.02, 2.64, 6.76], [4.93, 1.7, 0.16], [1.6, 0.1, 7.18], [10.62, 0.28, 8.89], [10.35, 0.06, 3.51], [9.27, 6.35, 9.1], [3.39, 8.63, 0.46], [4.32, 4.08, 10.01], [5.67, 6.87, 3.2], [7.35, 5.69, 6.74], [5.19, 0.76, 5.17], [3.56, 2.09, 2.83], [5.58, 9.13, 2.39], [9.22, 9.14, 8.05], [6.28, 8.25, 7.81], [9.3, 2.73, 4.78], [1.43, 6.55, 0.69], [7.71, 2.21, 1.25], [3.03, 5.17, 2.61], [10.32, 2.0, 11.46], [11.33, 2.44, 6.92], [0.27, 5.32, 7.41], [0.96, 1.07, 1.59], [2.35, 6.12, 9.35], [8.31, 5.56, 4.02]], "Y": [[3.78, 9.11, 5.76], [0.21, 8.93, 5.49], [2.64, 11.38, 10.11], [9.65, 5.25, 1.04]]}}, "density": {"method": "The volume that VASP's r²SCAN+rVV10 gave after the learned potential's quench.", "known_error": "It was 4% from the measured density (root mean square) in 45 oxide glasses and dense films.", "g_per_cm3": 2.67}, "thermal_conductivity": {"method": "Calculated by the harmonic theory of Allen and Feldman, in r²SCAN+rVV10 without spin, by our plane-wave PAW DFT code. That relaxed the cell's atoms again at its volume, to 0.003 eV/Å, and found its force constants by perturbation theory, at 500 eV and Γ. They were interpolated to 4×4×4 wavevectors, with the long-ranged forces of the Born charges. A mode's diffusivity sums its couplings to the others by the heat flux, and we gave that sum's delta function a Gaussian's standard deviation of 1.4 meV, which is four spacings of the lower half of the modes. The modes have Bose–Einstein statistics, and the structure is frozen at every temperature. Anharmonicity, the long free paths of sound waves, any electrons' heat and a film's interfaces are left out.", "known_error": "It usually reads low, and it failed its check on films. For about 55 bulk oxide glasses at room temperature, it gave a median 0.8 of the measured value, and 0.65 to 1.1 for eight in ten. About a quarter of those were measured as diffusivities, which we multiplied by our own heat capacities. For 19 oxide and nitride films the median was 0.8 too, but that range was 0.5 to 1.6, and it predicted the changes between one laboratory's films no better than assuming none. In–Zn and In–Ga–Zn oxides read 0.45 to 0.75, and no oxide of Hf or Zr could be checked. Other temperatures are nearly unchecked, and the cold values can be much lower still, as Si₃N₄'s was at 100 K.", "at_300_k_w_per_m_k": 0.72, "along_x_y_and_z_at_300_k_w_per_m_k": [0.744, 0.767, 0.649], "by_temperature_w_per_m_k": {"100 K": 0.39, "150 K": 0.517, "200 K": 0.605, "250 K": 0.67, "300 K": 0.72, "400 K": 0.791, "500 K": 0.837, "600 K": 0.867}}, "dielectric_response": {"method": "Perturbation theory in r²SCAN+rVV10 by our DFT code, on a shifted 2×2×2 mesh, with the ions' part from the harmonic modes at Γ. One soft mode can dominate that part in a cell.", "known_error": "These weren't themselves checked against measurements. In 356 oxide cells both constants were a median 2% above those of a method in VASP, whose static constant erred by about 25% against measured oxides. That one was 1.6 to 1.8 times too high for five of nine films with much La or Zr, and only 0.4 to 0.6 of the four highest measured constants, those of Nb₂O₅, SrTa₂O₆, LaLuO₃ and a bismuth borate.", "electronic_dielectric_constant": 2.35, "static_dielectric_constant": 5.42, "mean_born_charges_e": {"La": 3.74, "O": -1.71, "Si": 3.2, "Y": 3.47}}, "run_times": ["r²SCAN+rVV10 relaxation, perturbation theory with a field and Allen–Feldman sums in our DFT code (99 atoms): 454 s on 16 vCPUs (AMD EPYC)."]}